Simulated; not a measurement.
{"formula": "Cu2InAlS4", "space_group": "I-4", "property": "surface energy and band edges", "of": {"face": "(1 0 2)", "terminations": ["S, with Cu2InAlS3 at 0.15 Å beneath it as cut", "Cu2InAlS3, with S at 0.15 Å beneath it as cut"]}, "method": {"name": "r²SCAN on a slab, with HSE06 for the band edges that are marked so", "program": "dft", "known_error": "In our tests on ten faces, ionisation energies were on average 0.4 eV off in HSE06 and 0.8 in r²SCAN, and up to 1.1 and 1.7 too low (MgO), and seven faces' affinities 0.3 and 0.4 eV off on average, and up to 0.9 and 1.2; the surface energy is untested."}, "notes": ["The band edges are the crystal's own, and leave out the face's states in the gap, which either side may hold.", "The cut breaks 4.8 Cu–S (2.30 to 2.32 Å), 2.4 Al–S (2.27 Å) and 2.4 In–S (2.48 Å) bonds per nm², for the two new faces together.", "The slab's two sides differ, so its energy and stress are their means, and any pair of numbers is in the order of the terminations.", "The slab is bare and stoichiometric. A learned potential (PET-OMat) chose its cut and starting positions, from which r²SCAN relaxed it, with its middle held. A reconstruction may have been missed.", "The remaining notes are on the crystal's structure and ground state.", "r²SCAN puts Cu's and Ag's filled d levels too high, so such a compound's gap is typically 0.6 to 1.1 eV too narrow, and can close."], "structure": {"cell": {"a": 5.406, "c": 10.805}, "sites": [["Cu", "2a", 0, 0, 0], ["Cu", "2c", 0, 0.5, 0.25], ["In", "2b", 0, 0, 0.5], ["Al", "2d", 0, 0.5, 0.75], ["S", "8g", 0.2319, 0.2399, 0.8674]], "relaxed_in": "r²SCAN", "starting_structure": "a calculated one from the Materials Project", "slab": {"atoms": 72, "thickness_A": 17.2, "surface_cell": {"a": 5.41, "b": 15.29, "gamma": 90.0}}}, "values": {"mean_surface_energy_J_per_m2": 0.63, "ionisation_energy_eV": [5.46, 5.42], "electron_affinity_eV": [4.29, 4.25], "ionisation_energy_hse06_eV": [6.17, 6.12], "electron_affinity_hse06_eV": [4.1, 4.05], "filled_surface_states_above_valence_top_eV": 0.3, "mean_tensile_surface_stress_averaged_over_directions_N_per_m": 0.3, "outer_atoms_move_out_from_slab_middle_A": [{"S": 0.17}, {"Al": -0.67, "In": -0.44, "Cu": -0.52, "S": {"least": -0.02, "greatest": 0.32}}]}, "ground_state": {"method": "r²SCAN", "program": "dft", "energy_above_hull_meV_per_atom": 5, "magnetic_order": "none"}, "run_times": {"this_property": ["The learned potential PET-OMat, first guess at the structure, which DFT may not use (8 atoms): 10 s on 4 vCPUs (Intel Xeon).", "The learned potential PET-OMat, screening and relaxations of candidate slabs, 4 runs (at most 128 atoms): from 51 s (1 face) to 5.0 min (14 faces) on 16 vCPUs, summing to 9.7 min.", "r²SCAN single point, 15 runs: from 16 s (24 atoms, 16 k-points, cell with vacuum) to 3.0 min (72 atoms, 40 k-points, cell with vacuum) on 16 vCPUs (AMD EPYC), summing to 12 min.", "r²SCAN single point, 5 runs: from 13 s (8 atoms, 96 k-points) to 22 s (24 atoms, 6 k-points, cell with vacuum) on 4 vCPUs (AMD EPYC), summing to 90 s.", "r²SCAN single point, 5 runs: from 6 s (8 atoms, 80 k-points) to 73 s (24 atoms, 16 k-points, cell with vacuum) on 4 vCPUs, summing to 3.2 min.", "r²SCAN single point (48 atoms, 12 k-points, cell with vacuum): 4 s on one H100 GPU.", "r²SCAN relaxation in a fixed cell, 2 runs (24 atoms, 9 k-points, cell with vacuum): 34 s (5 steps) and 2.1 min (6 steps) on 4 vCPUs.", "r²SCAN relaxation in a fixed cell (48 atoms, 6 k-points, cell with vacuum, 5 steps): 47 s on 16 vCPUs (Intel Xeon).", "r²SCAN relaxation in a fixed cell, 5 runs (cell with vacuum): from 16 s (24 atoms, 9 k-points, 5 steps) to 85 s (72 atoms, 10 k-points, 5 steps) on 16 vCPUs (AMD EPYC), summing to 3.0 min.", "r²SCAN single point with band energies, 4 runs (cell with vacuum): from 51 s (40 atoms, 16 k-points, bands at 20 k-points) to 2.4 min (72 atoms, 12 k-points, bands at 22 k-points) on 16 vCPUs (AMD EPYC), summing to 5.4 min.", "r²SCAN single point with band energies, 2 runs (8 atoms, bands at 1 k-point): 7 s (4×4×4 k-mesh) and 8 s (5×5×5 k-mesh) on 4 vCPUs (AMD EPYC).", "HSE06 single point (8 atoms, 5×5×5 k-mesh): 12 s on 16 vCPUs (AMD EPYC).", "HSE06 single point, 4 runs (cell with vacuum): from 27 s (24 atoms, 4 k-points) to 3.0 min (48 atoms, 6 k-points) on 16 vCPUs (AMD EPYC), summing to 4.6 min.", "Together these used 10 vCPU-hours and 4 s of an H100.", "These runs were for 5 cuts of its faces together."]}}